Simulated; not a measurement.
{"formula": "AuInS2", "space_group": "R-3m", "property": "relaxed structure and formation energy", "method": {"name": "r²SCAN", "program": "our DFT code", "known_error": "On compounds other than oxides and halides in our tests, it missed measured formation enthalpies by 0.06 eV per atom and volumes by 1.6% on average. Its competing phases and elements may have used any of our builds. Put on one zero, their energies agreed within 0.13 meV per atom in nine of ten, but about one magnetic run in fifty ended in another state."}, "notes": ["A learned potential took the relaxation's first steps, and DFT finished it. No distortion of lower symmetry was looked for, except any that an order of spins or orbitals brings, so the crystal may be unstable against one.", "The values with spin–orbit coupling rest on a further run, with no atom moved. All the others leave it out. In our tests on six compounds, our DFT code and VASP differed by 0.01 eV per atom on average in the coupling's effect on the formation energy.", "The hull is built from a list of measured and predicted phases of these elements, in the same method. Most of those were relaxed by a learned potential and then loosely by DFT, which in a few left the potential's cell as it was.", "In our tests the cohesive energies of 22 transition metals missed by 0.4 eV per atom on average, and a compound carries its elements' errors in proportion.", "The formation energy is relative to fcc Au, tetragonal In and orthorhombic S₈.", "The gap in r²SCAN is typically 20 to 30% too narrow, by our tests."], "structure": {"cell": {"a": 3.882, "c": 21.91}, "sites": [["Au", "3a", 0, 0, 0], ["In", "3b", 0, 0, 0.5], ["S", "6c", 0, 0, 0.1042]], "relaxed_in": "r²SCAN", "before_relaxation": {"source": "a calculated one from the Open Quantum Materials Database", "space_group": "R-3m", "cell": {"a": 3.942, "c": 21.976}, "sites": [["Au", "3a", 0, 0, 0], ["In", "3b", 0, 0, 0.5], ["S", "6c", 0, 0, 0.1047]]}}, "values": {"formation_energy_eV_per_atom": -0.534, "energy_above_hull_meV_per_atom": 0, "cohesive_energy_eV_per_atom": 3.47, "band_gap_eV": 1.26, "gap_is_direct": false, "least_direct_gap_eV": 1.49, "density_g_per_cm3": 6.55, "volume_Å3_per_atom": 23.83, "magnetic_order": "none", "formation_energy_with_spin_orbit_eV_per_atom": -0.522, "band_gap_with_spin_orbit_eV": 1.26, "least_direct_gap_with_spin_orbit_eV": 1.37, "dimensions_of_bonding": 3, "is_polar": false, "nearest_neighbours_Å": {"Au–S": 2.28, "In–S": 2.63}, "neighbours": {"Au": "2 S at 2.28 Å (180° apart)", "In": "6 S at 2.63 Å [InS₆ octahedron, angles 85 to 95°]", "S": "1 Au at 2.28 Å and 3 In at 2.63 Å"}, "shortest_distances_of_other_pairs_Å": {"Au–Au": 3.88, "In–In": 3.88}, "lowest_mixture_of_other_formulas": [{"formula": "In2S3", "space_group": "I4_1/amd", "share_of_atoms": 0.625, "formation_energy_eV_per_atom": -0.767, "structure_is_from": "the Materials Project"}, {"formula": "Au2S", "space_group": "Pn-3m", "share_of_atoms": 0.375, "formation_energy_eV_per_atom": -0.112, "structure_is_from": "the Materials Project"}], "energy_above_that_mixture_meV_per_atom": -13}, "notes_on_the_results": {"notes": ["Through its 6 S, In shares edges with 6 In. That count leaves out Au.", "Another structure of this formula, one built by analogy with a form of AgInS₂, in space group Pna2_1, lies 80 meV per atom above the crystal.", "The relaxed crystal is itself among the listed phases, one from OQMD.", "No moments survive from a start with parallel spins.", "The band gap is indirect, from a point near k = (0, 0.27, 0.91) to Γ. The least direct gap lies at Γ. Here k is in the reciprocal axes of the conventional cell."]}, "run_times": {"relaxation_and_ground_state": ["The learned potential PET-MAD, first guess at the structure, which DFT may not use (4 atoms): 12 s on 4 vCPUs (Intel Xeon).", "Our DFT code, r²SCAN single point, 3 runs (4 atoms): from 4 s (64 k-points) to 8 s (108 k-points, spin-polarised) on 4 vCPUs (AMD EPYC), summing to 18 s.", "Our DFT code, r²SCAN relaxation (4 atoms, 108 k-points, 4 steps): 4 s on 4 vCPUs (AMD EPYC).", "Our DFT code, r²SCAN single point with band energies, 2 runs (4 atoms, 108 k-points): 5 s (bands at 81 k-points) and 6 s (bands at 34 k-points) on 4 vCPUs (AMD EPYC).", "Our DFT code, r²SCAN+SOC single point with band energies (4 atoms, 64 k-points, bands at 9 k-points): 6 s on 4 vCPUs (AMD EPYC).", "Together these used 3.4 vCPU-minutes."]}}